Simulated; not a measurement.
{"material": "amorphous Y₀.₆Mg₀.₄O₁.₃ on 4H-SiC", "family": "amorphous insulators on GaN and silicon carbide", "design": {"channel": "4H-SiC", "host": "Y", "guest": "Mg", "share": 0.4, "nitrogen": 0}, "what": "one periodic stack of amorphous Y₀.₆Mg₀.₄O₁.₃ and 4H-SiC(0001), with two interfaces", "formula": "Mg17Y26C120H24O68Si120", "method": "Quenched from the melt with the learned potential PET-MAD, and partly relaxed in r²SCAN with the channel's inner planes held. The barriers use this stack's line-up, HSE06 edges for the channel, and dielectric-dependent PBE0 edges for the vibrating glass. The channel is two mirrored halves, whose backs are capped with hydrogen and face each other across a gap.", "check_against_measurements": {"summary": "Barriers for holes were compared with 18 photoemission values from three groups, mostly of simple oxides on GaN. A change of insulator within one group's values was 0.63 eV off, against 1.03 eV for predicting no change, but among the metal oxides alone it was hardly better than predicting no change. Barriers for electrons failed the same check (1.6 eV off, no better than no change), and oxynitrides, the interface's own dipole and the other properties are unchecked.", "properties": {"barrier for holes": {"bar": "missed, with an error in a change of 0.63 eV, where 0.5 was allowed and predicting no change gives 1.03", "least_change_taken_as_resolved": "0.65 eV"}}, "failed": {"barrier for electrons": "an error in a change of 1.63 eV, against a bar of 0.50 and 1.60 for predicting no change"}}, "known_limit": "Against 12 measured cases on GaN and SiC, ten of this method's conduction edges were within about 0.8 eV, as often high as low. MgO's was about 3 eV too low, and that of an oxide of Al and Ti 1.5 eV too high. So a change in the barrier for electrons between insulators was no better than predicting none.", "caveats": ["By our own rule, a cell is partly crystallised if its cations' strongest Bragg peak is over half a perfect crystal's. Glassy ones have 0.15 to 0.4 of it, and some lie between.", "The hybrid's gaps of these glasses can miss those of real films by about 2 eV either way. Silica's is 9.9 eV against a measured 8.9 (Afanas'ev and Stesmans, 2000), and MgO's barriers on GaN are 2.3 eV for holes and 0.1 for electrons, against a measured 1.2 and 2.8 (Supardan and colleagues, 2019)."], "quench_ps": 13.8, "partly_crystallised": false, "strongest_bragg_peak_of_the_cations": 0.345, "barriers_ev": {"electrons": 0.644, "holes": 1.796}, "r2scan_gap_at_one_k_point_ev": 1.447, "largest_force_left_ev_angstrom": 0.288, "structure_from_learned_potential": {"lattice_angstrom": [[9.228, 5.328, 0.0], [-9.228, 5.328, 0.0], [0.0, 0.0, 44.418]], "sites_fractional": [["Si", 0.0018, 0.5045, 0.6167], ["Si", 0.1721, 0.8416, 0.6179], ["Si", 0.996, 0.9985, 0.6186], ["Si", 0.1635, 0.333, 0.6172], ["Si", 0.3295, 0.6656, 0.6184], ["Si", 0.3365, 0.1711, 0.6173], ["Si", 0.4992, 0.5033, 0.6187], ["Si", 0.6612, 0.8325, 0.6179], ["Si", 0.4986, 0.9991, 0.616], ["Si", 0.666, 0.3344, 0.6145], ["Si", 0.837, 0.6666, 0.6173], ["Si", 0.8306, 0.1668, 0.6175], ["C", 0.1669, 0.6711, 0.6029], ["C", 0.3353, 0.0048, 0.6023], ["C", 0.1652, 0.1658, 0.6037], ["C", 0.3316, 0.4998, 0.603], ["C", 0.4969, 0.8314, 0.6025], ["C", 0.5004, 0.3379, 0.6026], ["C", 0.6683, 0.6682, 0.604], ["C", 0.8302, 0.9997, 0.6034], ["C", 0.6659, 0.1664, 0.6021], ["C", 0.8347, 0.5014, 0.6021], ["C", 0.0013, 0.8351, 0.6033], ["C", 0.9978, 0.3344, 0.6031], ["Si", 0.1669, 0.6676, 0.5607], ["Si", 0.3333, 0.0006, 0.5603], ["Si", 0.1662, 0.1662, 0.5609], ["Si", 0.3331, 0.5, 0.5608], ["Si", 0.4993, 0.8325, 0.5605], ["Si", 0.5, 0.3343, 0.5603], ["Si", 0.6668, 0.667, 0.561], ["Si", 0.8326, 0.9998, 0.5608], ["Si", 0.6667, 0.1667, 0.56], ["Si", 0.8334, 0.5001, 0.5599], ["Si", 0.0003, 0.8338, 0.5608], ["Si", 0.9997, 0.3335, 0.5606], ["C", 0.1667, 0.5, 0.5462], ["C", 0.3333, 0.8333, 0.5462], ["C", 0.1667, 1.0, 0.5462], ["C", 0.3333, 0.3333, 0.5462], ["C", 0.5, 0.6667, 0.5462], ["C", 0.5, 0.1667, 0.5462], ["C", 0.6667, 0.5, 0.5462], ["C", 0.8333, 0.8333, 0.5462], ["C", 0.6667, 1.0, 0.5462], ["C", 0.8333, 0.3333, 0.5462], ["C", 0.0, 0.6667, 0.5462], ["C", 0.0, 0.1667, 0.5462], ["Si", 0.1667, 0.5, 0.5036], ["Si", 0.3333, 0.8333, 0.5036], ["Si", 0.1667, 1.0, 0.5036], ["Si", 0.3333, 0.3333, 0.5036], ["Si", 0.5, 0.6667, 0.5036], ["Si", 0.5, 0.1667, 0.5036], ["Si", 0.6667, 0.5, 0.5036], ["Si", 0.8333, 0.8333, 0.5036], ["Si", 0.6667, 1.0, 0.5036], ["Si", 0.8333, 0.3333, 0.5036], ["Si", 0.0, 0.6667, 0.5036], ["Si", 0.0, 0.1667, 0.5036], ["C", 0.1667, 0.6667, 0.4894], ["C", 0.3333, 0.0, 0.4894], ["C", 0.1667, 0.1667, 0.4894], ["C", 0.3333, 0.5, 0.4894], ["C", 0.5, 0.8333, 0.4894], ["C", 0.5, 0.3333, 0.4894], ["C", 0.6667, 0.6667, 0.4894], ["C", 0.8333, 0.0, 0.4894], ["C", 0.6667, 0.1667, 0.4894], ["C", 0.8333, 0.5, 0.4894], ["C", 0.0, 0.8333, 0.4894], ["C", 0.0, 0.3333, 0.4894], ["Si", 0.1667, 0.6667, 0.4469], ["Si", 0.3333, 0.0, 0.4469], ["Si", 0.1667, 0.1667, 0.4469], ["Si", 0.3333, 0.5, 0.4469], ["Si", 0.5, 0.8333, 0.4469], ["Si", 0.5, 0.3333, 0.4469], ["Si", 0.6667, 0.6667, 0.4469], ["Si", 0.8333, 0.0, 0.4469], ["Si", 0.6667, 0.1667, 0.4469], ["Si", 0.8333, 0.5, 0.4469], ["Si", 0.0, 0.8333, 0.4469], ["Si", 0.0, 0.3333, 0.4469], ["C", 1.0, 0.5, 0.4329], ["C", 0.1667, 0.8333, 0.4329], ["C", 0.0, 0.0, 0.4329], ["C", 0.1667, 0.3333, 0.4329], ["C", 0.3333, 0.6667, 0.4329], ["C", 0.3333, 0.1667, 0.4329], ["C", 0.5, 0.5, 0.4329], ["C", 0.6667, 0.8333, 0.4329], ["C", 0.5, 1.0, 0.4329], ["C", 0.6667, 0.3333, 0.4329], ["C", 0.8333, 0.6667, 0.4329], ["C", 0.8333, 0.1667, 0.4329], ["Si", 1.0, 0.5, 0.3902], ["Si", 0.1667, 0.8333, 0.3902], ["Si", 0.0, 0.0, 0.3902], ["Si", 0.1667, 0.3333, 0.3902], ["Si", 0.3333, 0.6667, 0.3902], ["Si", 0.3333, 0.1667, 0.3902], ["Si", 0.5, 0.5, 0.3902], ["Si", 0.6667, 0.8333, 0.3902], ["Si", 0.5, 1.0, 0.3902], ["Si", 0.6667, 0.3333, 0.3902], ["Si", 0.8333, 0.6667, 0.3902], ["Si", 0.8333, 0.1667, 0.3902], ["C", 0.1667, 0.6667, 0.376], ["C", 0.3333, 0.0, 0.376], ["C", 0.1667, 0.1667, 0.376], ["C", 0.3333, 0.5, 0.376], ["C", 0.5, 0.8333, 0.376], ["C", 0.5, 0.3333, 0.376], ["C", 0.6667, 0.6667, 0.376], ["C", 0.8333, 0.0, 0.376], ["C", 0.6667, 0.1667, 0.376], ["C", 0.8333, 0.5, 0.376], ["C", 0.0, 0.8333, 0.376], ["C", 0.0, 0.3333, 0.376], ["H", 0.1667, 0.6667, 0.3519], ["H", 0.3333, 0.0, 0.3519], ["H", 0.1667, 0.1667, 0.3519], ["H", 0.3333, 0.5, 0.3519], ["H", 0.5, 0.8333, 0.3519], ["H", 0.5, 0.3333, 0.3519], ["H", 0.6667, 0.6667, 0.3519], ["H", 0.8333, 0.0, 0.3519], ["H", 0.6667, 0.1667, 0.3519], ["H", 0.8333, 0.5, 0.3519], ["H", 0.0, 0.8333, 0.3519], ["H", 0.0, 0.3333, 0.3519], ["Si", 0.0033, 0.5067, 0.9992], ["Si", 0.1673, 0.8386, 0.0003], ["Si", 0.0052, 0.0067, 0.0004], ["Si", 0.1674, 0.3376, 0.9988], ["Si", 0.3299, 0.6682, 1.0], ["Si", 0.3386, 0.1731, 0.0005], ["Si", 0.4984, 0.5062, 0.9991], ["Si", 0.6776, 0.8439, 1.0], ["Si", 0.5006, 0.0037, 0.9996], ["Si", 0.6682, 0.3466, 0.9983], ["Si", 0.8386, 0.6746, 0.9994], ["Si", 0.836, 0.1786, 0.9999], ["C", 0.1673, 0.6725, 0.0144], ["C", 0.3353, 0.0038, 0.014], ["C", 0.171, 0.1731, 0.0138], ["C", 0.3321, 0.5034, 0.0138], ["C", 0.5031, 0.8368, 0.0128], ["C", 0.5021, 0.3412, 0.0139], ["C", 0.6691, 0.672, 0.0133], ["C", 0.8391, 0.0112, 0.0142], ["C", 0.6663, 0.1741, 0.0126], ["C", 0.8363, 0.5062, 0.0134], ["C", 0.0027, 0.8393, 0.0145], ["C", 0.0029, 0.34, 0.0138], ["Si", 0.1664, 0.6675, 0.0567], ["Si", 0.3336, 0.0004, 0.0567], ["Si", 0.1674, 0.168, 0.0565], ["Si", 0.3329, 0.5002, 0.0564], ["Si", 0.5005, 0.8337, 0.0562], ["Si", 0.5006, 0.3349, 0.0565], ["Si", 0.6669, 0.6673, 0.0562], ["Si", 0.8344, 0.002, 0.0567], ["Si", 0.6665, 0.1682, 0.0562], ["Si", 0.8336, 0.5009, 0.0562], ["Si", 0.0004, 0.834, 0.0568], ["Si", 0.0007, 0.3344, 0.0565], ["C", 0.1667, 0.5, 0.0707], ["C", 0.3333, 0.8333, 0.0707], ["C", 0.1667, 1.0, 0.0707], ["C", 0.3333, 0.3333, 0.0707], ["C", 0.5, 0.6667, 0.0707], ["C", 0.5, 0.1667, 0.0707], ["C", 0.6667, 0.5, 0.0707], ["C", 0.8333, 0.8333, 0.0707], ["C", 0.6667, 1.0, 0.0707], ["C", 0.8333, 0.3333, 0.0707], ["C", 0.0, 0.6667, 0.0707], ["C", 0.0, 0.1667, 0.0707], ["Si", 0.1667, 0.5, 0.1134], ["Si", 0.3333, 0.8333, 0.1134], ["Si", 0.1667, 1.0, 0.1134], ["Si", 0.3333, 0.3333, 0.1134], ["Si", 0.5, 0.6667, 0.1134], ["Si", 0.5, 0.1667, 0.1134], ["Si", 0.6667, 0.5, 0.1134], ["Si", 0.8333, 0.8333, 0.1134], ["Si", 0.6667, 1.0, 0.1134], ["Si", 0.8333, 0.3333, 0.1134], ["Si", 0.0, 0.6667, 0.1134], ["Si", 0.0, 0.1667, 0.1134], ["C", 0.1667, 0.6667, 0.1276], ["C", 0.3333, 0.0, 0.1276], ["C", 0.1667, 0.1667, 0.1276], ["C", 0.3333, 0.5, 0.1276], ["C", 0.5, 0.8333, 0.1276], ["C", 0.5, 0.3333, 0.1276], ["C", 0.6667, 0.6667, 0.1276], ["C", 0.8333, 0.0, 0.1276], ["C", 0.6667, 0.1667, 0.1276], ["C", 0.8333, 0.5, 0.1276], ["C", 0.0, 0.8333, 0.1276], ["C", 0.0, 0.3333, 0.1276], ["Si", 0.1667, 0.6667, 0.1701], ["Si", 0.3333, 0.0, 0.1701], ["Si", 0.1667, 0.1667, 0.1701], ["Si", 0.3333, 0.5, 0.1701], ["Si", 0.5, 0.8333, 0.1701], ["Si", 0.5, 0.3333, 0.1701], ["Si", 0.6667, 0.6667, 0.1701], ["Si", 0.8333, 0.0, 0.1701], ["Si", 0.6667, 0.1667, 0.1701], ["Si", 0.8333, 0.5, 0.1701], ["Si", 0.0, 0.8333, 0.1701], ["Si", 0.0, 0.3333, 0.1701], ["C", 1.0, 0.5, 0.1841], ["C", 0.1667, 0.8333, 0.1841], ["C", 0.0, 0.0, 0.1841], ["C", 0.1667, 0.3333, 0.1841], ["C", 0.3333, 0.6667, 0.1841], ["C", 0.3333, 0.1667, 0.1841], ["C", 0.5, 0.5, 0.1841], ["C", 0.6667, 0.8333, 0.1841], ["C", 0.5, 1.0, 0.1841], ["C", 0.6667, 0.3333, 0.1841], ["C", 0.8333, 0.6667, 0.1841], ["C", 0.8333, 0.1667, 0.1841], ["Si", 1.0, 0.5, 0.2267], ["Si", 0.1667, 0.8333, 0.2267], ["Si", 0.0, 0.0, 0.2267], ["Si", 0.1667, 0.3333, 0.2267], ["Si", 0.3333, 0.6667, 0.2267], ["Si", 0.3333, 0.1667, 0.2267], ["Si", 0.5, 0.5, 0.2267], ["Si", 0.6667, 0.8333, 0.2267], ["Si", 0.5, 1.0, 0.2267], ["Si", 0.6667, 0.3333, 0.2267], ["Si", 0.8333, 0.6667, 0.2267], ["Si", 0.8333, 0.1667, 0.2267], ["C", 0.1667, 0.6667, 0.2409], ["C", 0.3333, 0.0, 0.2409], ["C", 0.1667, 0.1667, 0.2409], ["C", 0.3333, 0.5, 0.2409], ["C", 0.5, 0.8333, 0.2409], ["C", 0.5, 0.3333, 0.2409], ["C", 0.6667, 0.6667, 0.2409], ["C", 0.8333, 0.0, 0.2409], ["C", 0.6667, 0.1667, 0.2409], ["C", 0.8333, 0.5, 0.2409], ["C", 0.0, 0.8333, 0.2409], ["C", 0.0, 0.3333, 0.2409], ["H", 0.1667, 0.6667, 0.265], ["H", 0.3333, 0.0, 0.265], ["H", 0.1667, 0.1667, 0.265], ["H", 0.3333, 0.5, 0.265], ["H", 0.5, 0.8333, 0.265], ["H", 0.5, 0.3333, 0.265], ["H", 0.6667, 0.6667, 0.265], ["H", 0.8333, 0.0, 0.265], ["H", 0.6667, 0.1667, 0.265], ["H", 0.8333, 0.5, 0.265], ["H", 0.0, 0.8333, 0.265], ["H", 0.0, 0.3333, 0.265], ["O", 0.8491, 0.6868, 0.9628], ["Y", 0.2071, 0.6516, 0.8684], ["O", 0.82, 0.1646, 0.6543], ["O", 0.5932, 0.7071, 0.9061], ["Y", 0.7737, 0.2461, 0.7462], ["O", 0.2676, 0.5657, 0.7708], ["O", 0.6679, 0.3626, 0.9613], ["O", 0.7106, 0.0395, 0.7757], ["O", 0.2838, 0.8783, 0.8517], ["O", 0.3811, 0.902, 0.786], ["O", 0.4914, 0.4076, 0.8983], ["Y", 0.7857, 0.757, 0.8088], ["O", 0.7796, 0.5992, 0.7766], ["O", 0.9599, 0.9351, 0.7873], ["Y", 0.472, 0.5785, 0.8674], ["Y", 0.5384, 0.8941, 0.8143], ["O", 0.853, 0.6608, 0.6539], ["O", 0.6653, 0.795, 0.8458], ["O", 0.4923, 0.5048, 0.6551], ["Mg", 0.0397, 0.7134, 0.679], ["O", 0.3184, 0.6554, 0.6544], ["O", 0.0067, 0.0058, 0.9637], ["O", 0.9266, 0.3517, 0.7856], ["Mg", 0.3267, 0.0034, 0.9391], ["O", 0.218, 0.188, 0.708], ["O", 0.3538, 0.1873, 0.6537], ["Mg", 0.6427, 0.9945, 0.6803], ["Mg", 0.4863, 0.9718, 0.8809], ["Y", 0.6559, 0.1906, 0.9327], ["O", 0.1627, 0.3322, 0.9614], ["Y", 0.1111, 0.0096, 0.7427], ["O", 0.5911, 0.7407, 0.786], ["Mg", 0.9544, 0.6405, 0.7391], ["Y", 0.171, 0.8799, 0.809], ["O", 0.2609, 0.0863, 0.7842], ["Mg", 0.8745, 0.0509, 0.9443], ["O", 0.1658, 0.8417, 0.9625], ["O", 0.826, 0.3117, 0.9019], ["Y", 0.2215, 0.3761, 0.7431], ["Y", 0.5174, 0.2909, 0.8612], ["O", 0.3163, 0.6661, 0.9632], ["Y", 0.6444, 0.8507, 0.7422], ["O", 0.8664, 0.7564, 0.9014], ["Y", 0.7912, 0.9091, 0.8833], ["Y", 0.8168, 0.2603, 0.8562], ["O", 0.075, 0.6932, 0.7773], ["Y", 0.0276, 0.3811, 0.9255], ["O", 0.5014, 0.9988, 0.6521], ["O", 0.4615, 0.1225, 0.9007], ["O", 0.5955, 0.091, 0.8454], ["Mg", 0.3245, 0.3394, 0.6762], ["O", 0.0009, 0.513, 0.6535], ["O", 0.978, 0.9898, 0.655], ["O", 0.793, 0.9785, 0.7059], ["Y", 0.1279, 0.2482, 0.8606], ["Mg", 0.0053, 0.8541, 0.9375], ["Mg", 0.4654, 0.6581, 0.6838], ["O", 0.3407, 0.812, 0.9083], ["O", 0.9555, 0.7251, 0.8349], ["Mg", 0.4208, 0.5592, 0.7973], ["O", 0.494, 0.9998, 0.9619], ["O", 0.8384, 0.1925, 0.9621], ["O", 0.0168, 0.5127, 0.9626], ["Y", 0.884, 0.518, 0.807], ["O", 0.2323, 0.4542, 0.8886], ["O", 0.3021, 0.4854, 0.7023], ["Mg", 0.4262, 0.0848, 0.7654], ["O", 0.0208, 0.1645, 0.747], ["Y", 0.7954, 0.3525, 0.6799], ["O", 0.6235, 0.1555, 0.7025], ["Mg", 0.1495, 0.5126, 0.6826], ["O", 0.1757, 0.0198, 0.9152], ["O", 0.6013, 0.2695, 0.765], ["O", 0.7905, 0.4645, 0.7205], ["Y", 0.2791, 0.7507, 0.7444], ["Mg", 0.3223, 0.2677, 0.8052], ["Y", 0.6668, 0.5709, 0.9313], ["O", 0.4752, 0.8263, 0.7127], ["O", 0.188, 0.8616, 0.6543], ["Mg", 0.168, 0.6879, 0.9396], ["O", 0.0455, 0.6025, 0.9029], ["Mg", 0.1318, 0.4756, 0.8037], ["O", 0.9019, 0.1079, 0.8457], ["Y", 0.611, 0.47, 0.7459], ["O", 0.0079, 0.1635, 0.9076], ["O", 0.6646, 0.9976, 0.9066], ["Y", 0.9963, 0.1611, 0.6896], ["Y", 0.8032, 0.7913, 0.6849], ["O", 0.7023, 0.8664, 0.9632], ["O", 0.365, 0.6534, 0.8333], ["O", 0.9778, 0.8097, 0.7142], ["Y", 0.5078, 0.8034, 0.9365], ["O", 0.7493, 0.4325, 0.8504], ["O", 0.1529, 0.3259, 0.6538], ["Y", 0.2705, 0.2577, 0.9296], ["O", 0.3475, 0.1708, 0.9636], ["O", 0.2692, 0.157, 0.8507], ["Mg", 0.2482, 0.0038, 0.878], ["O", 0.0301, 0.4771, 0.8406], ["Y", 0.3757, 0.0396, 0.6858], ["Mg", 0.9037, 0.6239, 0.8754], ["O", 0.4898, 0.507, 0.9622], ["O", 0.6259, 0.6594, 0.7161], ["O", 0.1595, 0.3074, 0.8113], ["O", 0.4704, 0.4385, 0.8313], ["O", 0.4042, 0.4013, 0.7692], ["O", 0.6448, 0.8251, 0.6548], ["Y", 0.9406, 0.1323, 0.7928], ["O", 0.1123, 0.6431, 0.711], ["O", 0.2981, 0.9719, 0.7311], ["O", 0.9607, 0.333, 0.7055]]}, "structure_after_r2scan": {"lattice_angstrom": [[9.228, 5.328, 0.0], [-9.228, 5.328, 0.0], [0.0, 0.0, 44.418]], "sites_fractional": [["Si", 0.0012, 0.4951, 0.6169], ["Si", 0.1665, 0.831, 0.6174], ["Si", 0.9951, 0.9913, 0.618], ["Si", 0.1636, 0.3265, 0.6175], ["Si", 0.3287, 0.659, 0.6188], ["Si", 0.3339, 0.1633, 0.6164], ["Si", 0.4987, 0.4989, 0.6183], ["Si", 0.6613, 0.827, 0.6184], ["Si", 0.4961, 0.9929, 0.6175], ["Si", 0.6641, 0.3297, 0.6077], ["Si", 0.8352, 0.6629, 0.6164], ["Si", 0.8334, 0.1593, 0.6178], ["C", 0.165, 0.6633, 0.6032], ["C", 0.3332, 0.9971, 0.6028], ["C", 0.1643, 0.1604, 0.6035], ["C", 0.331, 0.4946, 0.6032], ["C", 0.4964, 0.8277, 0.6035], ["C", 0.4986, 0.3325, 0.6022], ["C", 0.6667, 0.6633, 0.6037], ["C", 0.8296, 0.9936, 0.6033], ["C", 0.6656, 0.1619, 0.6034], ["C", 0.8338, 0.4955, 0.6021], ["C", 0.9999, 0.8296, 0.6025], ["C", 0.998, 0.3279, 0.6031], ["Si", 0.167, 0.6661, 0.5608], ["Si", 0.3325, 0.9986, 0.5605], ["Si", 0.1657, 0.165, 0.5609], ["Si", 0.3329, 0.4995, 0.5609], ["Si", 0.4986, 0.8316, 0.561], ["Si", 0.499, 0.3338, 0.5593], ["Si", 0.6664, 0.6669, 0.5609], ["Si", 0.8329, 0.9986, 0.5609], ["Si", 0.6666, 0.1652, 0.5595], ["Si", 0.8342, 0.5001, 0.5591], ["Si", 0.0002, 0.8334, 0.5605], ["Si", 0.0003, 0.3323, 0.5606], ["C", 0.1667, 0.5, 0.5462], ["C", 0.3333, 0.8333, 0.5462], ["C", 0.1667, 1.0, 0.5462], ["C", 0.3333, 0.3333, 0.5462], ["C", 0.5, 0.6667, 0.5462], ["C", 0.5, 0.1667, 0.5462], ["C", 0.6667, 0.5, 0.5462], ["C", 0.8333, 0.8333, 0.5462], ["C", 0.6667, 1.0, 0.5462], ["C", 0.8333, 0.3333, 0.5462], ["C", 0.0, 0.6667, 0.5462], ["C", 0.0, 0.1667, 0.5462], ["Si", 0.1667, 0.5, 0.5036], ["Si", 0.3333, 0.8333, 0.5036], ["Si", 0.1667, 1.0, 0.5036], ["Si", 0.3333, 0.3333, 0.5036], ["Si", 0.5, 0.6667, 0.5036], ["Si", 0.5, 0.1667, 0.5036], ["Si", 0.6667, 0.5, 0.5036], ["Si", 0.8333, 0.8333, 0.5036], ["Si", 0.6667, 1.0, 0.5036], ["Si", 0.8333, 0.3333, 0.5036], ["Si", 0.0, 0.6667, 0.5036], ["Si", 0.0, 0.1667, 0.5036], ["C", 0.1667, 0.6667, 0.4894], ["C", 0.3333, 0.0, 0.4894], ["C", 0.1667, 0.1667, 0.4894], ["C", 0.3333, 0.5, 0.4894], ["C", 0.5, 0.8333, 0.4894], ["C", 0.5, 0.3333, 0.4894], ["C", 0.6667, 0.6667, 0.4894], ["C", 0.8333, 0.0, 0.4894], ["C", 0.6667, 0.1667, 0.4894], ["C", 0.8333, 0.5, 0.4894], ["C", 0.0, 0.8333, 0.4894], ["C", 0.0, 0.3333, 0.4894], ["Si", 0.1667, 0.6667, 0.4469], ["Si", 0.3333, 0.0, 0.4469], ["Si", 0.1667, 0.1667, 0.4469], ["Si", 0.3333, 0.5, 0.4469], ["Si", 0.5, 0.8333, 0.4469], ["Si", 0.5, 0.3333, 0.4469], ["Si", 0.6667, 0.6667, 0.4469], ["Si", 0.8333, 0.0, 0.4469], ["Si", 0.6667, 0.1667, 0.4469], ["Si", 0.8333, 0.5, 0.4469], ["Si", 0.0, 0.8333, 0.4469], ["Si", 0.0, 0.3333, 0.4469], ["C", 1.0, 0.5, 0.4329], ["C", 0.1667, 0.8333, 0.4329], ["C", 0.0, 0.0, 0.4329], ["C", 0.1667, 0.3333, 0.4329], ["C", 0.3333, 0.6667, 0.4329], ["C", 0.3333, 0.1667, 0.4329], ["C", 0.5, 0.5, 0.4329], ["C", 0.6667, 0.8333, 0.4329], ["C", 0.5, 1.0, 0.4329], ["C", 0.6667, 0.3333, 0.4329], ["C", 0.8333, 0.6667, 0.4329], ["C", 0.8333, 0.1667, 0.4329], ["Si", 1.0, 0.5, 0.3902], ["Si", 0.1667, 0.8333, 0.3902], ["Si", 0.0, 0.0, 0.3902], ["Si", 0.1667, 0.3333, 0.3902], ["Si", 0.3333, 0.6667, 0.3902], ["Si", 0.3333, 0.1667, 0.3902], ["Si", 0.5, 0.5, 0.3902], ["Si", 0.6667, 0.8333, 0.3902], ["Si", 0.5, 1.0, 0.3902], ["Si", 0.6667, 0.3333, 0.3902], ["Si", 0.8333, 0.6667, 0.3902], ["Si", 0.8333, 0.1667, 0.3902], ["C", 0.1667, 0.6667, 0.376], ["C", 0.3333, 0.0, 0.376], ["C", 0.1667, 0.1667, 0.376], ["C", 0.3333, 0.5, 0.376], ["C", 0.5, 0.8333, 0.376], ["C", 0.5, 0.3333, 0.376], ["C", 0.6667, 0.6667, 0.376], ["C", 0.8333, 0.0, 0.376], ["C", 0.6667, 0.1667, 0.376], ["C", 0.8333, 0.5, 0.376], ["C", 0.0, 0.8333, 0.376], ["C", 0.0, 0.3333, 0.376], ["H", 0.1667, 0.6667, 0.3519], ["H", 0.3333, 0.0, 0.3519], ["H", 0.1667, 0.1667, 0.3519], ["H", 0.3333, 0.5, 0.3519], ["H", 0.5, 0.8333, 0.3519], ["H", 0.5, 0.3333, 0.3519], ["H", 0.6667, 0.6667, 0.3519], ["H", 0.8333, 0.0, 0.3519], ["H", 0.6667, 0.1667, 0.3519], ["H", 0.8333, 0.5, 0.3519], ["H", 0.0, 0.8333, 0.3519], ["H", 0.0, 0.3333, 0.3519], ["Si", 0.0005, 0.5048, 0.0002], ["Si", 0.1654, 0.8349, 0.0003], ["Si", 0.0023, 0.0056, 0.9996], ["Si", 0.1648, 0.3374, 0.9993], ["Si", 0.3272, 0.6654, 0.0014], ["Si", 0.3363, 0.1716, 0.9998], ["Si", 0.4999, 0.5088, 0.9992], ["Si", 0.6745, 0.8397, 0.0016], ["Si", 0.496, 0.9976, 0.9999], ["Si", 0.6664, 0.3422, 0.9987], ["Si", 0.8366, 0.6724, 0.0004], ["Si", 0.8335, 0.1746, 0.0004], ["C", 0.1648, 0.6705, 0.0152], ["C", 0.3327, 0.0021, 0.0139], ["C", 0.1686, 0.1713, 0.0134], ["C", 0.3314, 0.5013, 0.0143], ["C", 0.5007, 0.8337, 0.0138], ["C", 0.5004, 0.3399, 0.0133], ["C", 0.669, 0.6704, 0.0147], ["C", 0.8378, 0.009, 0.0145], ["C", 0.6635, 0.17, 0.0127], ["C", 0.8335, 0.5035, 0.014], ["C", 0.0019, 0.8391, 0.0142], ["C", 0.9998, 0.3377, 0.0143], ["Si", 0.166, 0.6672, 0.057], ["Si", 0.333, 0.0001, 0.0565], ["Si", 0.167, 0.1675, 0.0562], ["Si", 0.3329, 0.4996, 0.0566], ["Si", 0.5, 0.8331, 0.0566], ["Si", 0.5002, 0.3348, 0.0561], ["Si", 0.6668, 0.6667, 0.0567], ["Si", 0.8347, 0.002, 0.0568], ["Si", 0.6659, 0.1674, 0.0561], ["Si", 0.833, 0.5003, 0.0564], ["Si", 0.0005, 0.8344, 0.0566], ["Si", 0.0, 0.3339, 0.0566], ["C", 0.1667, 0.5, 0.0707], ["C", 0.3333, 0.8333, 0.0707], ["C", 0.1667, 1.0, 0.0707], ["C", 0.3333, 0.3333, 0.0707], ["C", 0.5, 0.6667, 0.0707], ["C", 0.5, 0.1667, 0.0707], ["C", 0.6667, 0.5, 0.0707], ["C", 0.8333, 0.8333, 0.0707], ["C", 0.6667, 1.0, 0.0707], ["C", 0.8333, 0.3333, 0.0707], ["C", 0.0, 0.6667, 0.0707], ["C", 0.0, 0.1667, 0.0707], ["Si", 0.1667, 0.5, 0.1134], ["Si", 0.3333, 0.8333, 0.1134], ["Si", 0.1667, 1.0, 0.1134], ["Si", 0.3333, 0.3333, 0.1134], ["Si", 0.5, 0.6667, 0.1134], ["Si", 0.5, 0.1667, 0.1134], ["Si", 0.6667, 0.5, 0.1134], ["Si", 0.8333, 0.8333, 0.1134], ["Si", 0.6667, 1.0, 0.1134], ["Si", 0.8333, 0.3333, 0.1134], ["Si", 0.0, 0.6667, 0.1134], ["Si", 0.0, 0.1667, 0.1134], ["C", 0.1667, 0.6667, 0.1276], ["C", 0.3333, 0.0, 0.1276], ["C", 0.1667, 0.1667, 0.1276], ["C", 0.3333, 0.5, 0.1276], ["C", 0.5, 0.8333, 0.1276], ["C", 0.5, 0.3333, 0.1276], ["C", 0.6667, 0.6667, 0.1276], ["C", 0.8333, 0.0, 0.1276], ["C", 0.6667, 0.1667, 0.1276], ["C", 0.8333, 0.5, 0.1276], ["C", 0.0, 0.8333, 0.1276], ["C", 0.0, 0.3333, 0.1276], ["Si", 0.1667, 0.6667, 0.1701], ["Si", 0.3333, 0.0, 0.1701], ["Si", 0.1667, 0.1667, 0.1701], ["Si", 0.3333, 0.5, 0.1701], ["Si", 0.5, 0.8333, 0.1701], ["Si", 0.5, 0.3333, 0.1701], ["Si", 0.6667, 0.6667, 0.1701], ["Si", 0.8333, 0.0, 0.1701], ["Si", 0.6667, 0.1667, 0.1701], ["Si", 0.8333, 0.5, 0.1701], ["Si", 0.0, 0.8333, 0.1701], ["Si", 0.0, 0.3333, 0.1701], ["C", 1.0, 0.5, 0.1841], ["C", 0.1667, 0.8333, 0.1841], ["C", 0.0, 0.0, 0.1841], ["C", 0.1667, 0.3333, 0.1841], ["C", 0.3333, 0.6667, 0.1841], ["C", 0.3333, 0.1667, 0.1841], ["C", 0.5, 0.5, 0.1841], ["C", 0.6667, 0.8333, 0.1841], ["C", 0.5, 1.0, 0.1841], ["C", 0.6667, 0.3333, 0.1841], ["C", 0.8333, 0.6667, 0.1841], ["C", 0.8333, 0.1667, 0.1841], ["Si", 1.0, 0.5, 0.2267], ["Si", 0.1667, 0.8333, 0.2267], ["Si", 0.0, 0.0, 0.2267], ["Si", 0.1667, 0.3333, 0.2267], ["Si", 0.3333, 0.6667, 0.2267], ["Si", 0.3333, 0.1667, 0.2267], ["Si", 0.5, 0.5, 0.2267], ["Si", 0.6667, 0.8333, 0.2267], ["Si", 0.5, 1.0, 0.2267], ["Si", 0.6667, 0.3333, 0.2267], ["Si", 0.8333, 0.6667, 0.2267], ["Si", 0.8333, 0.1667, 0.2267], ["C", 0.1667, 0.6667, 0.2409], ["C", 0.3333, 0.0, 0.2409], ["C", 0.1667, 0.1667, 0.2409], ["C", 0.3333, 0.5, 0.2409], ["C", 0.5, 0.8333, 0.2409], ["C", 0.5, 0.3333, 0.2409], ["C", 0.6667, 0.6667, 0.2409], ["C", 0.8333, 0.0, 0.2409], ["C", 0.6667, 0.1667, 0.2409], ["C", 0.8333, 0.5, 0.2409], ["C", 0.0, 0.8333, 0.2409], ["C", 0.0, 0.3333, 0.2409], ["H", 0.1667, 0.6667, 0.265], ["H", 0.3333, 0.0, 0.265], ["H", 0.1667, 0.1667, 0.265], ["H", 0.3333, 0.5, 0.265], ["H", 0.5, 0.8333, 0.265], ["H", 0.5, 0.3333, 0.265], ["H", 0.6667, 0.6667, 0.265], ["H", 0.8333, 0.0, 0.265], ["H", 0.6667, 0.1667, 0.265], ["H", 0.8333, 0.5, 0.265], ["H", 0.0, 0.8333, 0.265], ["H", 0.0, 0.3333, 0.265], ["O", 0.8492, 0.6834, 0.9639], ["Y", 0.2048, 0.6198, 0.8673], ["O", 0.824, 0.1503, 0.6544], ["O", 0.5952, 0.679, 0.9051], ["Y", 0.8031, 0.178, 0.7454], ["O", 0.2753, 0.5344, 0.7726], ["O", 0.6662, 0.3528, 0.9615], ["O", 0.7321, 0.991, 0.7777], ["O", 0.2624, 0.8331, 0.8517], ["O", 0.4072, 0.8727, 0.7845], ["O", 0.6501, 0.4559, 0.887], ["Y", 0.8043, 0.7035, 0.8075], ["O", 0.7937, 0.5608, 0.7707], ["O", 0.9935, 0.8975, 0.7911], ["Y", 0.501, 0.5436, 0.8658], ["Y", 0.5481, 0.8354, 0.8142], ["O", 0.851, 0.6514, 0.6523], ["O", 0.6867, 0.7402, 0.8441], ["O", 0.4929, 0.4924, 0.6548], ["Mg", 0.0221, 0.6734, 0.6783], ["O", 0.3191, 0.6433, 0.6549], ["O", 0.0027, 0.0084, 0.9621], ["O", 0.9474, 0.3088, 0.7851], ["Mg", 0.3211, 0.999, 0.9403], ["O", 0.2267, 0.157, 0.7063], ["O", 0.3549, 0.1794, 0.6526], ["Mg", 0.63, 0.967, 0.6833], ["Mg", 0.4926, 0.9267, 0.8853], ["Y", 0.6414, 0.1677, 0.9341], ["O", 0.1525, 0.3334, 0.9624], ["Y", 0.1295, 0.9812, 0.7436], ["O", 0.6039, 0.69, 0.7855], ["Mg", 0.9588, 0.624, 0.7375], ["Y", 0.19, 0.8536, 0.806], ["O", 0.293, 0.0591, 0.782], ["Mg", 0.8429, 0.0269, 0.9423], ["O", 0.1632, 0.8324, 0.9624], ["O", 0.8001, 0.2916, 0.9017], ["Y", 0.2267, 0.3465, 0.7446], ["Y", 0.5331, 0.2608, 0.8614], ["O", 0.31, 0.6587, 0.9651], ["Y", 0.6414, 0.8064, 0.743], ["O", 0.8771, 0.7449, 0.9025], ["Y", 0.7855, 0.8742, 0.8815], ["Y", 0.8258, 0.1913, 0.8617], ["O", 0.0967, 0.6939, 0.7717], ["Y", 0.9949, 0.3636, 0.9285], ["O", 0.5018, 0.9991, 0.654], ["O", 0.4556, 0.082, 0.8999], ["O", 0.6235, 0.9783, 0.8524], ["Mg", 0.3277, 0.3253, 0.676], ["O", 0.9952, 0.4925, 0.6537], ["O", 0.979, 0.9764, 0.6545], ["O", 0.7942, 0.9628, 0.7085], ["Y", 0.1517, 0.2288, 0.858], ["Mg", 0.0025, 0.8433, 0.9383], ["Mg", 0.4658, 0.6369, 0.6835], ["O", 0.3428, 0.7547, 0.9064], ["O", 0.9144, 0.6082, 0.8341], ["Mg", 0.4299, 0.5125, 0.7964], ["O", 0.4817, 0.9847, 0.9626], ["O", 0.8315, 0.1831, 0.9627], ["O", 0.0096, 0.5112, 0.9637], ["Y", 0.8219, 0.4074, 0.8004], ["O", 0.3059, 0.3672, 0.8927], ["O", 0.3027, 0.4625, 0.7036], ["Mg", 0.46, 0.0602, 0.7624], ["O", 0.0275, 0.1271, 0.7476], ["Y", 0.8, 0.3204, 0.682], ["O", 0.6414, 0.1358, 0.7076], ["Mg", 0.1535, 0.4925, 0.6821], ["O", 0.1686, 0.9948, 0.9134], ["O", 0.6519, 0.252, 0.7655], ["O", 0.8025, 0.484, 0.7095], ["Y", 0.2822, 0.7192, 0.7437], ["Mg", 0.3465, 0.2316, 0.804], ["Y", 0.6792, 0.5548, 0.9322], ["O", 0.4816, 0.7971, 0.7127], ["O", 0.1725, 0.8379, 0.6541], ["Mg", 0.1701, 0.6754, 0.9392], ["O", 0.0452, 0.5694, 0.9031], ["Mg", 0.1377, 0.4302, 0.806], ["O", 0.9283, 0.0563, 0.8466], ["Y", 0.6228, 0.438, 0.7406], ["O", 0.9904, 0.1602, 0.9078], ["O", 0.6719, 0.973, 0.9129], ["Y", 0.0037, 0.1352, 0.6897], ["Y", 0.8054, 0.7728, 0.685], ["O", 0.697, 0.8555, 0.9653], ["O", 0.371, 0.6083, 0.8354], ["O", 0.9872, 0.8003, 0.7129], ["Y", 0.5036, 0.7531, 0.9383], ["O", 0.7079, 0.2718, 0.8369], ["O", 0.1539, 0.3149, 0.6544], ["Y", 0.2028, 0.2077, 0.9308], ["O", 0.3394, 0.1667, 0.9628], ["O", 0.2912, 0.1275, 0.8477], ["Mg", 0.2526, 0.9772, 0.8769], ["O", 0.0595, 0.3864, 0.8492], ["Y", 0.3385, 0.0085, 0.6836], ["Mg", 0.8757, 0.579, 0.8786], ["O", 0.5053, 0.5318, 0.9626], ["O", 0.6285, 0.632, 0.7148], ["O", 0.1828, 0.2709, 0.8081], ["O", 0.4967, 0.4042, 0.8283], ["O", 0.4181, 0.3647, 0.7658], ["O", 0.6476, 0.815, 0.6554], ["Y", 0.9589, 0.0848, 0.7955], ["O", 0.1164, 0.6211, 0.7096], ["O", 0.3153, 0.9488, 0.7294], ["O", 0.9652, 0.3056, 0.7078]]}, "definitions": "The barrier for holes is the channel's valence edge less the insulator's, and that for electrons is the insulator's conduction edge less the channel's. By our own rule, the glass's valence edge passes over one filled level for every 20 anions, which in oxides usually puts it 0.2 to 0.7 eV under the highest, and with nitrogen can put it further. Its conduction edge passes over up to as many empty levels that are spread over fewer than ten atoms.", "run_times": ["r²SCAN and HSE06 on the channel's crystal (8 atoms): 8 s on 16 vCPUs (Intel Xeon).", "melt, quench and vibrations of the glass with PET-MAD, 6 runs (108 atoms): 1,832 to 1,926 s each on 4 vCPUs (AMD EPYC).", "r²SCAN relaxation of the glass in the DFT code, 6 runs (108 atoms): 109 to 269 s each on 16 vCPUs (AMD EPYC, Intel Xeon).", "levels of the glass in the DFT code, once with HSE06 and twice with dielectric-dependent PBE0, 6 runs (108 atoms): 342 to 834 s each on 16 vCPUs (AMD EPYC, Intel Xeon).", "melt and quench of the insulator on the channel with PET-MAD, 10 runs (279 atoms): 917 to 1,557 s each on 16 vCPUs (AMD EPYC, Intel Xeon).", "r²SCAN relaxation of the stack in the DFT code, 10 runs (375 atoms): 253 to 888 s each on 16 vCPUs (AMD EPYC, Intel Xeon)."]}